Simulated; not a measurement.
{"formula": "Rb6Au2Br3Cl", "space_group": "C2/m", "property": "relaxed structure and formation energy", "method": {"name": "r²SCAN+rVV10", "program": "our DFT code"}, "notes": ["A learned potential took the relaxation's first steps, and DFT finished it. No distortion of lower symmetry was looked for, except any that an order of spins or orbitals brings, so the crystal may be unstable against one.", "The values with spin–orbit coupling rest on a further run, with no atom moved. All the others leave it out. In our tests on six compounds, our DFT code and VASP differed by 0.01 eV per atom on average in the coupling's effect on the formation energy.", "The hull is built from a list of measured and predicted phases of these elements, in the same method. Most of those were relaxed by a learned potential and then loosely by DFT, which in a few left the potential's cell as it was.", "In our tests the cohesive energies of 22 transition metals missed by 0.4 eV per atom on average, and a compound carries its elements' errors in proportion.", "A label such as Rb1 counts that element's sites, in the structure's order.", "The formation energy is relative to bcc Rb, fcc Au, solid Br₂ and Cl₂ molecules.", "Our list of phases has no other structure of this formula, so none was compared.", "In our tests on compounds of Rh, Ir, Pd, Pt or Au with oxygen or a halogen, the gap in r²SCAN+rVV10 was typically 30 to 50% narrower than HSE06's, which may itself be too wide."], "values": {"formation_energy_eV_per_atom": -1.414, "energy_above_hull_meV_per_atom": 45, "cohesive_energy_eV_per_atom": 2.94, "band_gap_eV": 3.5, "gap_is_direct": false, "least_direct_gap_eV": 3.64, "density_g_per_cm3": 4.16, "volume_Å3_per_atom": 39.31, "magnetic_order": "none", "formation_energy_with_spin_orbit_eV_per_atom": -1.39, "band_gap_with_spin_orbit_eV": 3.45, "least_direct_gap_with_spin_orbit_eV": 3.55, "dimensions_of_bonding": 3, "is_polar": false, "nearest_neighbours_Å": {"Rb–Cl": 3.33, "Rb–Br": 3.38, "Rb–Au": 3.41}, "neighbours": {"Rb1": "1 Cl at 3.33 Å, 3 Br (2 at 3.38 and 1 at 3.45 Å) and 2 Au at 3.42 Å [RbClBr₃, with angles of 88, 90, 92 and 179°]", "Rb2": "3 Br (1 at 3.38 and 2 at 3.39 Å) and 3 Au at 3.41 Å", "Rb3": "2 Cl at 3.34 Å, 3 Br (1 at 3.41 and 2 at 3.46 Å) and 1 Au at 3.42 Å", "Au": "6 Rb (3 at 3.41 and 3 at 3.42 Å) [octahedron]", "Br1": "6 Rb (2 at 3.38 and 4 at 3.46 Å) [BrRb₆ octahedron]", "Br2": "6 Rb at 3.38 to 3.45 Å [BrRb₆ octahedron]", "Cl": "6 Rb (2 at 3.33 and 4 at 3.34 Å) [ClRb₆ octahedron]"}, "lowest_mixture_of_other_formulas": [{"formula": "RbBr", "space_group": "Pm-3m", "share_of_atoms": 0.5, "formation_energy_eV_per_atom": -1.985, "structure_is_from": "the Materials Project"}, {"formula": "RbAu", "space_group": "Cmcm", "share_of_atoms": 0.333, "formation_energy_eV_per_atom": -0.26, "structure_is_from": "Alexandria"}, {"formula": "RbCl", "space_group": "Pm-3m", "share_of_atoms": 0.167, "formation_energy_eV_per_atom": -2.282, "structure_is_from": "the Materials Project"}], "energy_above_that_mixture_meV_per_atom": 45}, "structure": {"cell": {"a": 20.983, "b": 4.791, "c": 9.654, "beta": 103.57}, "sites": [["Rb", "4i", 0.1632, 0, 0.5833], ["Rb", "4i", 0.1657, 0, 0.0886], ["Rb", "4i", 0.4995, 0, 0.7406], ["Au", "4i", 0.3328, 0, 0.1626], ["Br", "2a", 0, 0, 0], ["Br", "4i", 0.3322, 0, 0.6619], ["Cl", "2c", 0, 0, 0.5]], "relaxed_in": "r²SCAN+rVV10", "before_relaxation": {"source": "a calculated one from the Alexandria database", "space_group": "C2/m", "cell": {"a": 21.587, "b": 4.925, "c": 9.944, "beta": 103.36}, "sites": [["Rb", "4i", 0.1632, 0, 0.5783], ["Rb", "4i", 0.1648, 0, 0.0874], ["Rb", "4i", 0.4989, 0, 0.7403], ["Au", "4i", 0.3334, 0, 0.167], ["Br", "2a", 0, 0, 0], ["Br", "4i", 0.3328, 0, 0.6645], ["Cl", "2c", 0, 0, 0.5]]}}, "notes_on_the_results": {"notes": ["The RbBr in the mixture lies 3 meV per atom below its usual form, which is in space group Fm-3m (COD 9009737).", "The RbAu in the mixture lies 20 meV per atom below a measured form, which is in space group Pm-3m (COD 1517938).", "The RbCl in the mixture lies 5 meV per atom below its usual form, which is in space group Fm-3m (COD 9009736).", "No moments survive from a start with parallel spins.", "The band gap is indirect, from a point near k = (1, 0.42, −0.5) to the zone-boundary point k = (1, 0, −0.5). The least direct gap lies at a point near k = (0.42, 0.48, 0.4). Here k is in the reciprocal axes of the conventional cell."], "on_the_method": {"known_error": "On compounds with a large volume per atom in our tests, it missed measured formation enthalpies by 0.06 eV per atom and volumes by 1.7% on average. Its competing phases and elements may have used any of our builds. Put on one zero, their energies agreed within 0.13 meV per atom in nine of ten, but about one magnetic run in fifty ended in another state."}}, "run_times": {"relaxation_and_ground_state": ["The learned potential PET-MAD, first guess at the structure, which DFT may not use (12 atoms): 12 s on 4 vCPUs (AMD EPYC).", "Our DFT code, r²SCAN+rVV10 single point, 2 runs (12 atoms): 16 s (15 k-points) and 19 s (24 k-points, spin-polarised) on 4 vCPUs (Intel Xeon).", "Our DFT code, r²SCAN+rVV10 relaxation, 2 runs (12 atoms): 11 s (24 k-points, 5 steps) and 11 s (96 k-points, 2 steps) on 16 vCPUs (Intel Xeon).", "Our DFT code, r²SCAN+rVV10 single point with band energies, 3 runs (12 atoms, 24 k-points): from 7 s (bands at 61 k-points) to 10 s (bands at 76 k-points) on 16 vCPUs (Intel Xeon), summing to 25 s.", "Our DFT code, r²SCAN+rVV10+SOC single point with band energies (12 atoms, 15 k-points, bands at 13 k-points): 14 s on 16 vCPUs (Intel Xeon).", "Together these used 19 vCPU-minutes."]}}